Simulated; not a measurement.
{"formula": "SrLaGa3O7", "space_group": "Cmm2", "property": "piezoelectric response", "method": {"name": "r²SCAN, from the Berry phases and stresses of strained cells, the Born charges and the vibrations at Γ, at 0 K", "program": "dft", "known_error": "In our tests of r²SCAN on three crystals like wurtzite, d₃₃ was 2 to 20% from the measured one, and a soft crystal's coefficients, or those whose electrons' and atoms' parts largely cancel, can be much further off."}, "notes": ["The coefficients are the independent ones of one domain, in Voigt's notation, with x along a and y in the plane of a and b. e is for a held strain, and d for a free crystal. Both change sign in the inverted crystal.", "The remaining notes are on the crystal's structure and ground state.", "The gap in r²SCAN is typically 20 to 30% too narrow, by our tests."], "values": {"largest_longitudinal_e_C_per_m2": 0.36, "largest_longitudinal_d_pC_per_N": 5.0, "largest_shear_d_pC_per_N": 12.8, "size_of_hydrostatic_d_pC_per_N": 1.3, "largest_longitudinal_g_mV_m_per_N": 42.8, "largest_thickness_coupling_k2_percent": 0.6, "largest_shear_thickness_coupling_k2_percent": 4.9, "largest_clamped_film_e31f_C_per_m2": 0.66, "largest_harvesting_figure_GPa": 3.8, "e_C_per_m2": {"e15": -0.51, "e24": 0.26, "e31": 0.02, "e32": 0.19, "e33": 0.17}, "d_pC_per_N": {"d15": -12.8, "d24": 7.4, "d31": -0.5, "d32": 1.0, "d33": 0.8}, "elastic_constants_GPa": {"C11": 208, "C12": 70.6, "C13": 73.7, "C22": 178, "C23": 62.3, "C33": 176, "C44": 35.5, "C55": 40.1, "C66": 45.3}}, "structure": {"cell": {"a": 11.395, "b": 11.372, "c": 5.336}, "sites": [["Sr", "4e", 0, 0.1616, 0], ["La", "4d", 0.3364, 0, 0.0173], ["Ga", "4c", 0.25, 0.25, 0.51], ["Ga", "4d", 0.144, 0, 0.4751], ["Ga", "4e", 0, 0.3565, 0.5426], ["O", "2a", 0, 0, 0.3273], ["O", "2b", 0, 0.5, 0.7067], ["O", "4d", 0.1485, 0, 0.8119], ["O", "4e", 0, 0.3683, 0.205], ["O", "8f", 0.1264, 0.2918, 0.7114], ["O", "8f", 0.2158, 0.1241, 0.305]], "relaxed_in": "r²SCAN", "starting_structure": "a calculated one from the Alexandria database"}, "ground_state": {"method": "r²SCAN", "program": "dft", "energy_above_hull_meV_per_atom": 0, "magnetic_order": "none"}, "notes_on_the_results": {"notes": ["The longitudinal e is largest in size along (x, y, z) = (0.85, 0.00, 0.53), at −0.36 C/m². Of that, −0.05 comes from the electrons with the atoms held, and −0.31 from the atoms' shifts, to which the vibration at 105 cm⁻¹ (56% Sr, 24% Ga and 15% O, by kinetic energy) gives −0.32.", "A plate's most nearly longitudinal thickness vibration has a coupling k² of up to 0.6%, with the plate's normal along (x, y, z) = (0.00, 0.72, 0.70). Along it, the static permittivity with the cell held is 10.9, and the stiffness against stretching is 155 GPa. A shear thickness vibration's k² is up to 4.9%, with the normal along a. Its motion is along (x, y, z) = (0.00, 0.00, 1.00), with an e of 0.51 C/m² in size and a stiffness at zero field of 40.1 GPa. The static permittivity along that normal is 14.4.", "In a film that its substrate holds in the plane, the transverse coefficient e₃₁,f, which is the charge on its faces for a stretch in the plane, is up to 0.66 C/m² in size, with the film's normal along (x, y, z) = (0.84, 0.00, 0.54). With that normal, e₃₁,f is +0.66 C/m² for a stretch along (x, y, z) = (−0.54, 0.00, 0.84), against +0.24 for one across that. Of the +0.66, +0.06 comes from the electrons with the atoms held, and +0.60 from the atoms' shifts, to which the vibration at 105 cm⁻¹ (56% Sr, 24% Ga and 15% O, by kinetic energy) gives +0.51. The harvesting figure e₃₁,f²/ε is up to 3.8 GPa, with the normal along (x, y, z) = (0.82, 0.00, 0.57), where e₃₁,f is 0.65 C/m² in size and the film's relative permittivity is 12.8.", "In size, the largest longitudinal d is 5.0 pC/N, along (x, y, z) = (0.83, 0.00, 0.56). The largest voltage coefficient g of a plate with electrodes on its faces, which is d over the free crystal's permittivity, both along its normal, is 42.8 mV m/N, along (x, y, z) = (0.79, 0.00, 0.62). The largest shear coefficient of any cut is 12.8 pC/N in size, with the field along a, and the shear in a plane that contains the field. The hydrostatic coefficient, which is the polarisation that an equal pressure on all sides gives, is 1.3 pC/N in size. For a field along the polar axis, in whichever sense gives the larger result, the least of the three principal strain coefficients is −0.5 pC/N. That is no further from zero than its error of 0.8 pC/N, so its sign isn't settled."]}, "run_times": {"this_property": ["r²SCAN DFPT Γ-point phonons, permittivity and Born charges with their ground state (24 atoms, 24 k-points, further k-points of its own for the field's response): 74 s on 16 vCPUs (AMD EPYC).", "r²SCAN single point with Berry-phase polarisation, 7 runs (24 atoms, 45 k-points): 48 to 63 s each on 4 vCPUs (Intel Xeon), summing to 6.6 min.", "Together these used 46 vCPU-minutes."]}}